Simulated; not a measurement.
{"material": "amorphous SiO₂/largely crystalline HfO₂ with an oxide layer of Hg, at 10.9×10¹⁴ cations/cm²", "family": "thinner and thicker dipole layers between amorphous silica and largely crystalline hafnia", "design": {"dopant": "Hg", "codopant": null, "share": 50, "cations": 12}, "added_cations_1e14_per_cm2": {"Hg": 10.88}, "method": "Learned potentials made this structure. NEP89 quenched the two films, and PET-MAD relaxed them, and then, with every mass set to 25 u, melted the middle of the stack at 5000 K, held it at 3200 K for 4.5 ps, cooled it to 1400 K in 9 ps and then to 100 K, and relaxed it. r²SCAN at 500 eV (PAW, Γ point, dipole correction) then relaxed it for up to 12 steps, towards 0.12 eV/Å. Atoms tagged 0 stayed where the potentials put them, and those tagged 2 moved as one body. The undoped stacks' and crystalline oxides' values were calculated beforehand in the DFT code, with the same PAW files. A threshold shift is the vacuum step of a blank, which is the same stack with a layer of HfO₂, less this stack's. The blank's layer has as many cations as this one. What HSE06 adds to the blank is taken from a blank with eight. No cell was tested for whether bonds still join the silica to the hafnia.", "check_against_measurements": "At this dose the method failed its check. With La, Al and Y, mean shifts from the blank were 0.37 V off, where predicting no shift gives 0.29, though the three came out in the measured order. From the stack with no layer, which wasn't the check's zero, they were 0.20 V off. The measured values were interpolated or scaled from other doses, and the other elements and quantities are unchecked at this one. No measured shift was compared for Hg.", "limits": "There is no silicon channel, gate metal or fixed charge, and the layer was put at the interface by hand. The potentials have no explicit long-range electrostatics. PET-MAD's energies favour large dipoles more than r²SCAN's do, so it probably exaggerates differences between layers. The slab's free faces can set its gap. The melt's height is fixed by an assumed volume for each oxide, which the added thickness mostly repeats.", "note": "This is one small glass. Its step scatters from glass to glass by 0.6 to 1.2 V, depending on the layer, so only the mean of many is a prediction. A state's shares are as the DFT code divides it among the atoms, and another division would give other shares.", "zero_of_the_shifts": "The blank only adds HfO₂ to HfO₂, which should shift nothing, yet its vacuum step lies 0.41 ± 0.05 V from that of the stack with no layer, for an unknown cause. So the zero of these shifts is unsure by about that much, and those from the blank were mostly more negative than the measured ones.", "r2SCAN": {"vacuum_step_hafnia_less_silica_eV": -0.407, "slab_gap_eV": 0.764, "highest_filled_state_shares": {"O": 0.96, "Si": 0.0, "Hf": 0.04, "Hg": 0.0}, "lowest_empty_state_shares": {"O": 0.5, "Si": 0.0, "Hf": 0.03, "Hg": 0.47}, "threshold_shift_V": -1.388, "largest_force_left_eV_per_angstrom": 0.875, "dopants": {"Hg": {"effective_coordination_number": 2.4, "oxygen_bond_angstrom": 2.078, "share_of_its_oxygens_on_Si": 0.32, "share_of_its_oxygens_on_Hf": 0.59}}, "Si_O_Si_bridges": 42, "oxygens_on_one_Si": 13, "O_O_bonds": 0}, "structure_from_the_learned_potentials": {"cell_angstrom": [10.5, 10.5, 31.0], "elements": "O O O O O O O O O O Si O O Si O Si O Si Si Si O O Si O Si Si O O O O O O O O O Si Si Si Si O O O O Si Si Si Si O O O O O O Si O Si Si Si O Si Si O O O Si O O O O O O O O O Hf O O Hf O O O O Hf Hf O Hf Hf O O O O O O O Hf Hf Hf O O O Hf O O O O Hf O O O O O Hf Hf O O O O Hf O O O Hf Hf O O Hf Hf O O O Hf O Hf O O Hf Hf O Hf O Hf O O O Hg Hg Hg O Hg O Hg O Hg O O O O O O Hg Hg O Hg O O Hg Hg Hg", "tags": "111111010110011001101100110001111110100000001100101011010100010101000000212212122222111121121111122112211112221212222211212122112222211111212211111111111111111111111111", "positions_angstrom": [[9.976, 4.322, 11.156], [9.292, 8.639, 17.576], [8.888, 2.094, 12.174], [1.626, 0.473, 10.028], [8.258, 5.345, 13.367], [10.442, 3.715, 13.769], [4.453, 9.65, 7.129], [9.132, 0.125, 13.871], [8.537, 1.467, 6.68], [8.949, 6.723, 11.235], [4.37, 5.682, 12.665], [7.376, 3.233, 5.367], [0.946, 4.693, 7.369], [4.163, 2.624, 12.641], [10.0, 10.27, 11.324], [6.876, 3.673, 9.291], [5.668, 2.308, 6.892], [6.129, 9.513, 11.721], [1.927, 2.004, 10.56], [7.638, 4.477, 6.408], [7.522, 4.696, 10.332], [6.967, 2.109, 9.791], [7.037, 1.801, 6.153], [3.736, 7.984, 9.188], [9.696, 8.224, 19.226], [0.112, 10.35, 9.843], [4.227, 7.091, 6.781], [0.634, 2.072, 6.961], [2.06, 8.692, 7.262], [10.018, 7.438, 13.598], [4.828, 4.126, 12.588], [4.356, 6.275, 11.139], [7.549, 10.243, 11.807], [0.927, 2.289, 11.782], [2.915, 5.542, 13.344], [10.15, 5.696, 7.393], [8.719, 6.81, 12.839], [1.544, 3.213, 7.698], [5.978, 0.838, 9.54], [6.539, 0.26, 5.776], [0.088, 8.867, 9.095], [5.784, 6.479, 8.758], [7.687, 3.846, 7.906], [4.573, 2.698, 8.018], [6.178, 7.918, 14.015], [4.978, 7.229, 9.981], [0.469, 8.68, 7.513], [9.09, 5.178, 6.268], [5.313, 6.573, 13.67], [5.279, 3.87, 8.933], [6.029, 8.175, 10.783], [10.352, 9.984, 6.737], [3.179, 2.333, 13.903], [8.888, 0.465, 12.313], [9.738, 0.863, 8.868], [10.15, 3.15, 12.294], [5.798, 6.813, 7.151], [9.017, 5.356, 10.377], [4.536, 1.378, 8.974], [9.944, 0.983, 7.267], [3.575, 8.362, 7.599], [7.558, 7.871, 13.173], [6.461, 5.6, 6.322], [3.202, 3.765, 16.784], [6.073, 9.755, 6.992], [5.466, 9.191, 13.205], [9.519, 5.755, 8.886], [6.605, 8.215, 6.84], [3.15, 3.108, 7.358], [6.627, 10.364, 8.408], [1.504, 2.949, 9.286], [10.481, 7.232, 6.996], [4.526, 1.329, 23.815], [6.383, 0.392, 21.956], [1.024, 8.05, 25.205], [1.021, 9.304, 23.622], [3.1, 3.245, 20.83], [6.272, 5.466, 24.104], [5.442, 4.981, 19.338], [1.026, 6.579, 23.817], [6.272, 4.091, 25.575], [8.02, 9.306, 23.622], [9.773, 5.467, 24.105], [4.525, 2.799, 25.206], [0.003, 6.758, 18.872], [0.954, 3.34, 21.525], [7.189, 1.838, 18.445], [9.787, 0.038, 22.021], [8.023, 6.582, 23.815], [10.173, 7.941, 20.946], [5.26, 1.884, 18.864], [1.026, 4.053, 23.625], [2.426, 5.412, 22.012], [9.527, 2.67, 21.806], [3.76, 7.899, 19.385], [8.16, 1.07, 21.454], [7.305, 8.615, 17.425], [2.775, 1.651, 25.632], [2.773, 4.092, 25.583], [0.96, 0.949, 17.151], [8.183, 4.229, 21.506], [9.768, 1.652, 25.632], [2.775, 6.902, 25.633], [6.372, 5.248, 21.821], [2.21, 8.103, 20.781], [4.185, 5.058, 21.02], [0.451, 4.74, 16.746], [6.273, 9.342, 25.58], [8.024, 1.334, 23.806], [4.523, 6.581, 23.813], [2.912, 7.819, 17.452], [9.771, 0.216, 24.106], [1.004, 6.397, 20.75], [6.272, 6.9, 25.632], [9.773, 6.902, 25.631], [4.529, 9.305, 23.62], [4.52, 4.054, 23.624], [2.773, 0.216, 24.105], [0.593, 4.409, 19.876], [10.012, 5.238, 21.981], [1.022, 1.329, 23.822], [6.629, 6.562, 19.911], [4.525, 8.05, 25.204], [8.025, 8.053, 19.494], [2.774, 9.343, 25.574], [8.023, 2.8, 25.201], [9.647, 4.808, 18.308], [8.479, 0.594, 19.528], [8.023, 4.058, 23.619], [6.278, 1.649, 25.629], [8.022, 8.051, 25.206], [9.772, 4.094, 25.576], [6.276, 0.214, 24.104], [9.202, 2.795, 18.274], [7.313, 2.699, 20.481], [1.015, 9.676, 21.371], [10.371, 1.114, 18.775], [4.93, 7.109, 20.871], [1.023, 2.802, 25.209], [8.285, 5.31, 19.846], [2.774, 5.464, 24.109], [9.768, 9.344, 25.577], [3.739, 9.877, 19.175], [0.958, 1.627, 20.299], [2.884, 3.188, 18.744], [4.497, 0.571, 20.914], [1.854, 9.594, 17.102], [2.609, 0.186, 21.998], [1.272, 6.579, 13.432], [6.908, 2.82, 16.565], [4.475, 0.51, 17.27], [8.046, 5.603, 17.316], [8.225, 5.348, 15.355], [5.73, 7.675, 18.427], [6.509, 8.139, 15.572], [2.198, 9.094, 14.621], [0.213, 9.629, 19.372], [2.889, 5.947, 19.598], [3.397, 2.296, 11.223], [5.322, 4.237, 17.302], [6.263, 2.192, 14.755], [5.343, 0.085, 10.818], [0.431, 9.897, 14.252], [5.475, 1.666, 12.979], [6.951, 0.029, 17.498], [3.706, 0.207, 14.748], [1.64, 3.439, 15.074], [1.835, 6.184, 16.997]]}, "structure_after_r2SCAN": {"cell_angstrom": [10.5, 10.5, 31.0], "elements": "O O O O O O O O O O Si O O Si O Si O Si Si Si O O Si O Si Si O O O O O O O O O Si Si Si Si O O O O Si Si Si Si O O O O O O Si O Si Si Si O Si Si O O O Si O O O O O O O O O Hf O O Hf O O O O Hf Hf O Hf Hf O O O O O O O Hf Hf Hf O O O Hf O O O O Hf O O O O O Hf Hf O O O O Hf O O O Hf Hf O O Hf Hf O O O Hf O Hf O O Hf Hf O Hf O Hf O O O Hg Hg Hg O Hg O Hg O Hg O O O O O O Hg Hg O Hg O O Hg Hg Hg", "tags": "111111010110011001101100110001111110100000001100101011010100010101000000212212122222111121121111122112211112221212222211212122112222211111212211111111111111111111111111", "positions_angstrom": [[9.957, 4.261, 11.112], [8.51, 8.402, 17.534], [8.856, 2.001, 12.066], [1.628, 0.443, 9.996], [8.06, 5.204, 13.335], [10.339, 3.623, 13.687], [4.453, 9.65, 7.129], [8.941, 0.022, 13.787], [8.537, 1.467, 6.68], [8.935, 6.66, 11.306], [4.181, 5.586, 12.496], [7.376, 3.233, 5.367], [0.946, 4.693, 7.369], [4.312, 2.555, 12.471], [10.009, 10.227, 11.316], [6.876, 3.673, 9.291], [5.668, 2.308, 6.892], [6.065, 9.458, 11.653], [1.928, 1.971, 10.52], [7.638, 4.477, 6.408], [7.506, 4.701, 10.334], [6.962, 2.108, 9.798], [7.037, 1.801, 6.153], [3.736, 7.984, 9.188], [8.901, 7.869, 19.158], [0.109, 10.338, 9.827], [4.227, 7.091, 6.781], [0.634, 2.072, 6.961], [2.06, 8.692, 7.262], [9.869, 7.228, 13.723], [4.814, 4.101, 12.459], [4.202, 6.171, 10.986], [7.532, 10.104, 11.64], [0.933, 2.23, 11.764], [2.722, 5.313, 13.099], [10.15, 5.696, 7.393], [8.565, 6.676, 12.893], [1.544, 3.213, 7.698], [5.978, 0.838, 9.54], [6.539, 0.26, 5.776], [0.088, 8.867, 9.095], [5.784, 6.479, 8.758], [7.687, 3.846, 7.906], [4.573, 2.698, 8.018], [5.93, 7.839, 13.894], [4.926, 7.172, 9.952], [0.469, 8.68, 7.513], [9.09, 5.178, 6.268], [5.033, 6.551, 13.486], [5.279, 3.87, 8.933], [5.959, 8.072, 10.812], [10.352, 9.984, 6.737], [3.415, 2.269, 13.814], [8.808, 0.379, 12.219], [9.738, 0.863, 8.868], [10.102, 3.051, 12.196], [5.798, 6.813, 7.151], [9.004, 5.341, 10.37], [4.536, 1.378, 8.974], [9.944, 0.983, 7.267], [3.575, 8.362, 7.599], [7.407, 7.743, 13.232], [6.461, 5.6, 6.322], [2.457, 2.405, 16.623], [6.073, 9.755, 6.992], [5.382, 9.196, 13.125], [9.519, 5.755, 8.886], [6.605, 8.215, 6.84], [3.15, 3.108, 7.358], [6.627, 10.364, 8.408], [1.504, 2.949, 9.286], [10.481, 7.232, 6.996], [3.696, 0.936, 23.663], [5.563, -0.005, 21.774], [0.194, 7.657, 25.052], [0.191, 8.911, 23.469], [2.289, 2.85, 20.728], [5.443, 5.072, 23.952], [4.652, 4.602, 19.146], [0.196, 6.185, 23.665], [5.442, 3.698, 25.422], [7.19, 8.913, 23.47], [8.943, 5.074, 23.952], [3.696, 2.405, 25.054], [-0.786, 6.432, 18.736], [0.123, 2.995, 21.404], [6.375, 1.577, 18.382], [8.987, -0.328, 21.852], [7.193, 6.188, 23.662], [9.367, 7.521, 20.864], [4.431, 1.596, 18.808], [0.197, 3.659, 23.472], [1.616, 5.015, 21.841], [8.719, 2.284, 21.639], [2.931, 7.444, 19.265], [7.348, 0.668, 21.318], [6.536, 8.323, 17.392], [1.945, 1.258, 25.48], [1.943, 3.698, 25.431], [0.063, 0.495, 16.944], [7.369, 3.846, 21.385], [8.939, 1.259, 25.48], [1.946, 6.509, 25.48], [5.531, 4.836, 21.642], [1.425, 7.694, 20.648], [3.388, 4.627, 20.882], [-0.334, 4.362, 16.669], [5.443, 8.949, 25.428], [7.194, 0.941, 23.654], [3.694, 6.187, 23.661], [2.078, 7.46, 17.26], [8.941, -0.177, 23.953], [0.194, 5.995, 20.619], [5.442, 6.506, 25.479], [8.944, 6.509, 25.478], [3.7, 8.912, 23.467], [3.691, 3.66, 23.471], [1.943, -0.177, 23.952], [-0.205, 4.072, 19.727], [9.217, 4.834, 21.826], [0.193, 0.936, 23.669], [5.829, 6.181, 19.756], [3.695, 7.657, 25.052], [7.234, 7.682, 19.418], [1.944, 8.95, 25.421], [7.194, 2.407, 25.048], [8.844, 4.451, 18.214], [7.617, 0.21, 19.359], [7.194, 3.665, 23.466], [5.448, 1.256, 25.477], [7.193, 7.657, 25.053], [8.942, 3.7, 25.424], [5.446, -0.18, 23.952], [8.401, 2.427, 18.152], [6.5, 2.326, 20.364], [0.194, 9.207, 21.318], [9.511, 0.699, 18.615], [4.112, 6.689, 20.719], [0.194, 2.408, 25.057], [7.483, 4.933, 19.727], [1.944, 5.07, 23.957], [8.939, 8.95, 25.425], [2.777, 9.475, 19.029], [0.149, 1.375, 20.007], [1.938, 2.407, 18.687], [3.635, 0.267, 20.916], [1.001, 9.202, 17.046], [1.738, -0.15, 21.813], [1.059, 6.265, 13.371], [6.102, 2.601, 16.594], [3.788, -0.097, 17.431], [7.335, 5.432, 17.227], [7.687, 5.225, 15.292], [4.921, 7.362, 18.314], [6.039, 7.951, 15.48], [2.106, 9.058, 14.468], [-0.592, 9.269, 19.332], [2.106, 5.543, 19.394], [3.405, 2.221, 11.158], [4.197, 3.713, 17.291], [6.057, 2.086, 14.681], [5.289, 0.03, 10.759], [0.204, 9.687, 14.147], [5.688, 1.697, 12.734], [6.005, -0.26, 17.359], [2.939, 0.326, 14.172], [1.03, 2.845, 15.201], [0.94, 5.867, 16.856]]}, "run_times": ["melt and quench of 2 cells with the learned potential PET-MAD, 64 runs (168 atoms): 2,185 to 7,542 s each on 4 vCPUs (AMD EPYC, Intel Xeon).", "r²SCAN relaxation, 117 runs (168 atoms): 182 to 1,627 s each on 16 vCPUs (AMD EPYC, Intel Xeon).", "HSE06 single point, 3 runs (168 atoms): 560 to 1,955 s each on 16 vCPUs (AMD EPYC, Intel Xeon)."]}